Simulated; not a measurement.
{"formula": "C14H13BrClN3O3", "space_group": "P-1", "property": "relaxed structure and formation energy", "method": {"name": "r²SCAN+rVV10", "program": "dft", "known_error": "On molecular and organic crystals with hydrogen in our tests, none with a Hubbard U, it put 14 formation energies 0.1 eV per atom below their measured enthalpies, and made volumes 5% too small, on average. Its competing phases and elements may have used any of our builds. Put on one zero, their energies agreed within 0.13 meV per atom in nine of ten, but about one magnetic run in fifty ended in another state."}, "notes": ["The hull is built from a list of measured and predicted phases of these elements, in the same method. Most of those were relaxed by a learned potential and then loosely by DFT, which in a few left the potential's cell as it was.", "The formation energy leaves out zero-point energy, which matters with so much hydrogen, and in our tests those of compounds rich in N–H bonds lay 0.06 to 0.19 eV per atom below their measured enthalpies.", "The cohesive energy is relative to free atoms, and not to free molecules.", "An organic compound can lie far above the hull and still keep, since its bonds change only over high barriers.", "The groups are judged by their atoms' distances, and leave out bonds to metals.", "A label such as C1 counts that element's sites, in the structure's order.", "The formation energy is relative to graphite, H₂ molecules, O₂ molecules, N₂ molecules, solid Br₂ and Cl₂ molecules.", "Our list of phases has no other structure of this formula, so none was compared.", "In a crystal of molecules, the gap in r²SCAN+rVV10 was typically 35 to 45% narrower than by G₀W₀ in our tests."], "values": {"formation_energy_eV_per_atom": -0.17, "energy_above_hull_meV_per_atom": 330, "cohesive_energy_eV_per_atom": 4.86, "band_gap_eV": 2.27, "gap_is_direct": true, "least_direct_gap_eV": 2.27, "density_g_per_cm3": 1.8, "volume_Å3_per_atom": 10.2, "magnetic_order": "none", "covalent_groups_of_non_metals_per_formula_unit": {"C13H9BrClN3O2": 1, "CH4O": 1}, "dimensions_of_bonding": 0, "is_polar": false, "nearest_neighbours_Å": {"H–O": 0.97, "H–N": 1.03, "C–H": 1.08, "C–O": 1.22, "C–N": 1.29, "C–C": 1.38, "C–Cl": 1.74, "C–Br": 1.89}, "neighbours": {"C1, C6, C13 and C14": "1 H at 1.08 to 1.09 Å and 2 C at 1.38 to 1.40 Å (C–C–C 118 to 120°)", "C2": "1 O at 1.34 Å and 2 C at 1.40 and 1.42 Å", "C3 and C12": "3 C at 1.39 to 1.49 Å", "C4": "2 C at 1.38 and 1.40 Å (122° apart) and 1 Br at 1.89 Å", "C5": "2 C at 1.38 and 1.39 Å (122° apart) and 1 Cl at 1.74 Å", "C7, C10 and C11": "1 H at 1.09 Å, 1 N at 1.29 to 1.33 Å and 1 C at 1.39 to 1.44 Å (N–C–C 119 to 124°)", "C8": "1 O at 1.22 Å, 1 N at 1.37 Å and 1 C at 1.49 Å", "C9": "3 H (2 at 1.09 and 1 at 1.10 Å) and 1 O at 1.43 Å", "H1, H3, H4, H6, H8, H9, H10, H11, H12 and H13": "1 C at 1.08 to 1.10 Å", "H2": "1 O at 1.00 Å, facing 1 N at 1.66 Å (O–H···N 147°)", "H5": "1 O at 0.97 Å, facing 1 O at 2.32 Å (O–H···O 135°)", "H7": "1 N at 1.03 Å, facing 1 O at 1.82 Å (N–H···O 169°)", "O1 and O2": "1 H at 0.97 to 1.00 Å and 1 C at 1.34 to 1.43 Å", "O3": "1 C at 1.22 Å", "N1": "1 C at 1.29 Å and 1 N at 1.35 Å (C–N–N 119°)", "N2": "1 H at 1.03 Å, 1 N at 1.35 Å and 1 C at 1.37 Å (N–N–C 117°)", "N3": "2 C at 1.33 Å (118° apart)", "Br": "1 C at 1.89 Å", "Cl": "1 C at 1.74 Å"}, "lowest_mixture_of_other_formulas": [{"formula": "C", "share_of_atoms": 0.371}, {"formula": "NH4HCO3", "space_group": "Pccn", "share_of_atoms": 0.286, "formation_energy_eV_per_atom": -0.965, "structure_is_from": "the Materials Project"}, {"formula": "NH4Br", "space_group": "P-43m", "share_of_atoms": 0.171, "formation_energy_eV_per_atom": -0.6, "structure_is_from": "the Materials Project"}, {"formula": "NH4Cl", "space_group": "P-43m", "share_of_atoms": 0.171, "formation_energy_eV_per_atom": -0.706, "structure_is_from": "the Materials Project"}], "energy_above_that_mixture_meV_per_atom": 330}, "structure": {"cell": {"a": 7.223, "b": 8.513, "c": 12.092, "alpha": 81.13, "beta": 76.9, "gamma": 84.14}, "sites": [["C", "2i", 0.0137, 0.3656, 0.3184], ["C", "2i", 0.0293, 0.1905, 0.1742], ["C", "2i", 0.0673, 0.3368, 0.2041], ["C", "2i", 0.0594, 0.9222, 0.7386], ["C", "2i", 0.0715, 0.7506, 0.5985], ["C", "2i", 0.1087, 0.8954, 0.6252], ["C", "2i", 0.1597, 0.4586, 0.1188], ["C", "2i", 0.3514, 0.5137, 0.8229], ["C", "2i", 0.3833, 0.8697, 0.1081], ["C", "2i", 0.3853, 0.2905, 0.4587], ["C", "2i", 0.4201, 0.1088, 0.3337], ["C", "2i", 0.4544, 0.637, 0.7361], ["C", "2i", 0.4796, 0.4019, 0.3745], ["C", "2i", 0.4864, 0.7872, 0.7571], ["H", "2i", 0.0396, 0.4787, 0.3407], ["H", "2i", 0.1383, 0.2531, 0.0171], ["H", "2i", 0.18, 0.5714, 0.1456], ["H", "2i", 0.1814, 0.9843, 0.5595], ["H", "2i", 0.1744, 0.9026, 0.0252], ["H", "2i", 0.3075, 0.8195, 0.1933], ["H", "2i", 0.3159, 0.6535, 0.9588], ["H", "2i", 0.3296, 0.3174, 0.5456], ["H", "2i", 0.3896, 0.9977, 0.1059], ["H", "2i", 0.3956, -0.0104, 0.3209], ["H", "2i", 0.4372, 0.8268, 0.8405], ["H", "2i", 0.5275, 0.8139, 0.092], ["H", "2i", 0.4981, 0.4819, 0.6073], ["O", "2i", 0.073, 0.1592, 0.0653], ["O", "2i", 0.2937, 0.8381, 0.0209], ["O", "2i", 0.314, 0.3896, 0.7962], ["N", "2i", 0.2148, 0.4318, 0.0138], ["N", "2i", 0.3035, 0.5451, 0.9342], ["N", "2i", 0.3564, 0.1457, 0.4394], ["Br", "2i", 0.1291, 0.1125, 0.7763], ["Cl", "2i", 0.136, 0.7164, 0.4563]], "relaxed_in": "r²SCAN+rVV10", "before_relaxation": {"source": "a measured one from the Crystallography Open Database", "space_group": "P-1", "cell": {"a": 7.531, "b": 8.735, "c": 12.13, "alpha": 80.85, "beta": 77.78, "gamma": 86.72}, "sites": [["C", "2i", 0.0065, 0.3613, 0.3193], ["C", "2i", 0.0211, 0.1901, 0.1781], ["C", "2i", 0.0591, 0.3339, 0.2062], ["C", "2i", 0.0695, 0.9184, 0.7357], ["C", "2i", 0.0792, 0.7518, 0.5983], ["C", "2i", 0.1193, 0.8917, 0.624], ["C", "2i", 0.1534, 0.4546, 0.1203], ["C", "2i", 0.3492, 0.5112, 0.8292], ["C", "2i", 0.3678, 0.8625, 0.1139], ["C", "2i", 0.3884, 0.2936, 0.4486], ["C", "2i", 0.4218, 0.1185, 0.3288], ["C", "2i", 0.4526, 0.6341, 0.7423], ["C", "2i", 0.4825, 0.4023, 0.3658], ["C", "2i", 0.4863, 0.7802, 0.7607], ["H", "2i", 0.0297, 0.4561, 0.3385], ["H", "2i", 0.1195, 0.2306, 0.0282], ["H", "2i", 0.1729, 0.5499, 0.1401], ["H", "2i", 0.1788, 0.967, 0.5674], ["H", "2i", 0.1871, 0.8787, 0.0322], ["H", "2i", 0.2993, 0.8192, 0.1873], ["H", "2i", 0.311, 0.636, 0.957], ["H", "2i", 0.3433, 0.3212, 0.5204], ["H", "2i", 0.3736, 0.9728, 0.1098], ["H", "2i", 0.4032, 0.0194, 0.3155], ["H", "2i", 0.4476, 0.8098, 0.8325], ["H", "2i", 0.4886, 0.818, 0.1033], ["H", "2i", 0.4977, 0.5005, 0.6175], ["O", "2i", 0.0664, 0.1571, 0.0704], ["O", "2i", 0.2838, 0.8298, 0.0292], ["O", "2i", 0.315, 0.3892, 0.804], ["N", "2i", 0.209, 0.4288, 0.0179], ["N", "2i", 0.2991, 0.5439, 0.9378], ["N", "2i", 0.358, 0.1519, 0.4325], ["Br", "2i", 0.1399, 0.106, 0.7724], ["Cl", "2i", 0.1428, 0.7172, 0.4567]]}}, "measured": ["Measured at 298 K: a = 7.531 Å, b = 8.735 Å, c = 12.130 Å, α = 80.85°, β = 77.78° and γ = 86.72° (Tang, Acta Crystallographica E, 2008; COD 2218860). The relaxed volume is 7.3% smaller. In the measured cell, the relaxed fractional coordinates put every atom but H within 0.14 Å of its measured place, and every H within 0.30 Å. A measured place of H is often rough, above all where it was found with X-rays, which hardly see H and put it too near the atom that it is bonded to."], "notes_on_the_results": {"notes": ["DFT reaches this structure both by itself and after a learned potential has taken the relaxation's first steps. No distortion of lower symmetry was looked for, except any that an order of spins or orbitals brings, so the crystal may be unstable against one.", "Its volume ends 7% smaller than in the measured structure from which it began. The calculation leaves out thermal and zero-point expansion.", "The strongest bonds, judged by their lengths, form separate C₁₃H₉O₂N₃BrCl and CH₄O groups, and the shortest contact between those is H–O at 1.82 Å. Between atoms other than H it is O–N at 2.84 Å.", "No moments survive from a start with parallel spins.", "The band gap is direct, at the zone-boundary point k = (0.5, 0.5, 0). The conduction bands are as low at the zone-boundary point k = (0.5, 0, 0.5), to within 0.01 eV. Here k is in the reciprocal axes of the conventional cell."]}, "run_times": {"relaxation_and_ground_state": ["The learned potential PET-MAD, first guess at the structure, which DFT may not use (70 atoms): 37 s on 4 vCPUs (Intel Xeon).", "r²SCAN+rVV10 single point, 2 runs (70 atoms, 18 k-points, spin-polarised): 15 to 49 s each on 16 vCPUs.", "r²SCAN+rVV10 relaxation, 4 runs (70 atoms): from 24 s (18 k-points, 2 steps) to 2.1 min (18 k-points, 16 steps) on 16 vCPUs, summing to 3.9 min.", "r²SCAN+rVV10 single point with band energies, 2 runs (70 atoms, 18 k-points): 42 s (bands at 46 k-points) and 75 s (bands at 86 k-points) on 16 vCPUs (Intel Xeon).", "Together these used 1.9 vCPU-hours."]}}